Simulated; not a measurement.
{"formula": "SrAl2O4", "space_group": "P2_1", "property": "Seebeck coefficient against doping and temperature", "of": {"carriers": "electrons"}, "method": {"name": "Boltzmann equation at a constant relaxation time, on r²SCAN's bands with spin–orbit coupling", "program": "The DFT code and BoltzTraP2 26.3.1", "known_error": "In our only tests with gaps over 1 eV in r²SCAN, on three oxides and TiCoSb, whose gaps reach 2.2 eV, it fell short of all 14 measured coefficients, typically by a third. Our checks add no k-points between the lines that a note describes, so a value can occasionally be off by several times what they show, above all where many bands cross near an edge, as in a supercell."}, "notes": ["Each mass is that of one parabolic band with as many electrons and the same conductivity or Seebeck coefficient.", "The values without an axis are for grains of all orientations side by side. In so low a symmetry the axes are the conductivity's principal ones, which are found anew at each doping and temperature.", "While one sign of carrier conducts, the coefficient depends on how the relaxation time changes with energy, and not on its length. The second set of values has scattering in proportion to the density of states, which in doped crystals missed measurements by more, nearly always falling short, and sometimes had the wrong sign.", "The highest power factor is sought among the dopings of 10¹⁷ to 10²¹ per cm³ that give the coefficient the carriers' own sign, and leave the Fermi level within 0.5 eV of the gap.", "Doping only moves the Fermi level in the static crystal's bands, which is crude at 10²¹ per cm³. Phonon drag and polarons are left out, and whether the crystal can be so doped or so heated isn't calculated.", "The remaining notes are on the crystal's structure and ground state.", "The gap in r²SCAN is typically 20 to 30% too narrow, by our tests."], "structure": {"cell": {"a": 5.163, "b": 8.809, "c": 8.446, "beta": 93.5}, "sites": [["Sr", "2a", 0.1991, 0, 0.0302], ["Sr", "2a", 0.2515, 0.993, 0.4898], ["Al", "2a", 0.2001, 0.3229, 0.3199], ["Al", "2a", 0.2224, 0.3247, 0.7081], ["Al", "2a", 0.2711, 0.6547, 0.2001], ["Al", "2a", 0.2882, 0.6619, 0.8099], ["O", "2a", 0.0626, 0.1983, 0.8284], ["O", "2a", 0.0977, 0.8275, 0.7941], ["O", "2a", 0.1015, 0.5092, 0.7323], ["O", "2a", 0.1182, 0.275, 0.513], ["O", "2a", 0.344, 0.5027, 0.3283], ["O", "2a", 0.3537, 0.6064, 0.0082], ["O", "2a", 0.4085, 0.1769, 0.2686], ["O", "2a", 0.4367, 0.8218, 0.264]], "relaxed_in": "r²SCAN", "starting_structure": "a measured one from the Crystallography Open Database"}, "values": {"net_doping_per_cm3": [1e+18, 1e+19, 1e+20, 1e+21], "seebeck_coefficient_microvolt_per_K": {"300 K": [-386, -197, -60, null], "600 K": [-476, -282, -112, null], "900 K": [-530, -334, -152, null]}, "seebeck_coefficient_with_scattering_by_density_of_states_microvolt_per_K": {"300 K": [-342, -157, -39, null], "600 K": [-430, -236, -77, null], "900 K": [-481, -285, -110, null]}, "seebeck_coefficient_by_axis_microvolt_per_K": {"best conducting": {"300 K": [null, null, -61, null], "600 K": [-477, -282, -112, null], "900 K": [-530, -334, -152, null]}, "second": {"300 K": [-386, null, -60, null], "600 K": [-476, -282, -112, null], "900 K": [-530, -334, -153, null]}, "third": {"300 K": [-386, -197, -60, null], "600 K": [-476, -281, -112, null], "900 K": [-530, -333, -152, null]}}, "conductivity_over_relaxation_time_1e18_per_ohm_m_s": {"300 K": [0.064, 0.63, 6.1, null], "600 K": [0.062, 0.62, 6.0, null], "900 K": [0.061, 0.6, 5.9, null]}, "conductivity_over_relaxation_time_by_axis_1e18_per_ohm_m_s": {"best conducting": {"300 K": [null, null, 6.2, null], "600 K": [0.064, 0.63, 6.1, null], "900 K": [0.062, 0.62, 6.0, null]}, "second": {"300 K": [0.065, null, 6.2, null], "600 K": [0.063, 0.63, 6.1, null], "900 K": [0.062, 0.61, 6.0, null]}, "third": {"300 K": [0.061, 0.61, 5.8, null], "600 K": [0.06, 0.59, 5.7, null], "900 K": [0.058, 0.58, 5.6, null]}}, "fermi_level_above_the_conduction_band_bottom_eV": {"300 K": [-0.05, 0.02, 0.17, null], "600 K": [-0.16, -0.03, 0.16, null], "900 K": [-0.28, -0.1, 0.14, null]}, "conductivity_mass_in_electron_masses": {"300 K": [0.44, 0.44, 0.46, null], "600 K": [0.45, 0.46, 0.47, null], "900 K": [0.47, 0.47, 0.48, null]}, "seebeck_mass_in_electron_masses": {"300 K": [0.43, 0.43, 0.44, null], "600 K": [0.44, 0.44, 0.44, null], "900 K": [0.44, 0.44, 0.45, null]}, "highest_power_factor_over_relaxation_time_1e10_W_per_m_K2_s": {"300 K": null, "600 K": 7.6, "900 K": 14}, "doping_at_that_power_factor_per_cm3": {"300 K": null, "600 K": 7e+19, "900 K": 1e+20}, "seebeck_coefficient_at_that_power_factor_microvolt_per_K": {"300 K": null, "600 K": -133, "900 K": -134}, "gap_of_these_bands_eV": 4.92}, "ground_state": {"method": "r²SCAN", "program": "dft", "energy_above_hull_meV_per_atom": 0, "magnetic_order": "none"}, "notes_on_the_results": {"notes": ["The bands have a gap of 4.92 eV, against a gap of 4.92 eV without spin–orbit coupling.", "Within 0.3 eV of their bottom, the conduction bands have minima at Γ (one valley).", "The sums count the calculated bands' states within 1.2 eV of the band edges, with BoltzTraP2's limit on the Fermi function's argument (fd._FD_XMAX) set to 60. For the second set, our script finds the mean squared velocity at each energy in bins of 0.005 meV, on up to eight randomly shifted k-meshes.", "BoltzTraP2 interpolated the bands from 380 k-points that symmetry leaves distinct, and misses further points near the edges by about 1 meV. The crystal's lattice planes lie up to 8.8 Å apart, so each k-point near a band edge was put on a line of 12 across the zone, at right angles to those planes. As a check, the sums were repeated with lines of half as many, and with a Fourier series that is smoother from one line to the next, each time with other random shifts. That changes the given tables of Seebeck coefficients and conductivities by 5% or less, with a coefficient's size taken as at least 86 μV/K and at most 500. Any that it changes by over 5%, or doesn't give, is null, as is an axis's coefficient wherever its conductivity is. So is any mass or power factor that rests on one, or itself changes by over 10%, or whose best doping isn't settled.", "A Seebeck coefficient is also null where the Fermi level would lie over 0.5 eV beyond the gap, which wasn't calculated."]}, "run_times": {"this_property": ["r²SCAN+SOC single point with band energies, 5 runs (28 atoms, 24 k-points): from 2.6 min (bands at 38 k-points) to 10 min (bands at 131 k-points) on 16 vCPUs, summing to 27 min.", "BoltzTraP2, band interpolation and Boltzmann transport, 3 runs (28 atoms, 42 bands): from 57 s to 60 s (both of those: 380 irreducible k-points) on 4 vCPUs (AMD EPYC), summing to 2.9 min.", "BoltzTraP2, band interpolation and search for valleys (28 atoms, 42 bands, 124 irreducible k-points): 3 s on 4 vCPUs (AMD EPYC).", "Together these used 7.5 vCPU-hours."]}}